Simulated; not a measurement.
{"formula": "SrO3", "space_group": "Aea2", "property": "electronic permittivity and Born charges", "method": {"name": "HSE06 perturbation theory, with the ions held, on the structure from r²SCAN", "program": "dft", "known_error": "In our tests of HSE06 on 19 crystals without moments, the electronic permittivity was typically 2% from the measured one, and at worst 35% too low."}, "notes": ["The indices and the reflectance, at normal incidence, hold well below the gap and above the vibrations, and the polarisability is by Clausius and Mossotti's relation. A single permittivity is a mean over directions, and the single index and the reflectance follow from the mean electronic permittivity. The principal indices are listed lowest first, and the birefringence is their spread.", "Tensors have x along a and y in the plane of a and b, and a Born tensor is that of the atom at its site's listed position, with a row for each direction of the field. An element's sites are numbered in the structure's order.", "The structure's stability wasn't tested in HSE06.", "The remaining notes are on the crystal's structure and ground state.", "The gap in r²SCAN is typically 20 to 30% too narrow, by our tests."], "structure": {"cell": {"a": 5.862, "b": 6.533, "c": 5.952}, "sites": [["Sr", "4a", 0, 0, 0], ["O", "4a", 0, 0, 0.4729], ["O", "8b", 0.1199, 0.1432, 0.6168]], "relaxed_in": "r²SCAN", "starting_structure": "a calculated one, made by putting other elements into a structure from the Materials Project or the Crystallography Open Database and relaxing it with the learned potential PET-OMat"}, "values": {"electronic_permittivity": 2.7, "refractive_index": 1.64, "principal_refractive_indices": [1.608, 1.638, 1.68], "birefringence": 0.072, "reflectance_below_the_gap": 0.059, "electronic_polarisability_Å3_per_formula_unit": 4.92, "electronic_permittivity_tensor": [[2.68, 0, 0], [0, 2.82, 0], [0, 0, 2.59]], "born_charges_e": [{"site": "Sr", "mean": 2.43, "tensor": [[2.47, 0.22, 0], [-0.14, 2.43, 0], [0, 0, 2.39]]}, {"site": "O1", "mean": -0.19, "tensor": [[-0.19, 0.39, 0], [0.36, 0.15, 0], [0, 0, -0.53]]}, {"site": "O2", "mean": -1.12, "tensor": [[-1.14, -0.03, -0.02], [0.03, -1.29, -0.07], [0.21, 0.23, -0.93]]}]}, "ground_state": {"method": "r²SCAN", "program": "dft", "energy_above_hull_meV_per_atom": 71, "magnetic_order": "none"}, "run_times": {"this_property": ["HSE06 single point (8 atoms, 36 k-points): 9 s on 16 vCPUs (AMD EPYC).", "HSE06 DFPT permittivity and Born charges with their ground state (8 atoms, 36 k-points, 144-point k-mesh for the field's response in a reduced basis, 800-point k-mesh for the sum of the electric susceptibility, 18-point k-mesh for the exact exchange in that response): 8.8 min on 16 vCPUs (AMD EPYC).", "Together these used 2.4 vCPU-hours."]}}